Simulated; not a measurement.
{"formula": "Cu3MnSe2S2", "space_group": "C2", "property": "orbital make-up of the electronic states", "method": {"name": "r²SCAN, with Löwdin's projections of the states", "program": "our DFT code", "known_error": "In our tests on 61 crystals, our DFT code and VASP agreed within 0.05 eV on a centre and 1 point on a share nine times in ten, but another choice of orbitals often changes a share by 10 to 60% of itself, and typically moves a centre by 0.1 eV, or by 0.3 for an early metal's d and 0.7 for a metal's p."}, "notes": ["Our DFT code projects the states on free atoms' orbitals, made orthogonal by Löwdin's method, and our own script averages over energy, so counts and shares are approximate.", "A shell's centre is the mean energy of the middle 80% of its filled states, over all its element's atoms, and its marks are the means around their 10% and 90% points. Its count includes its share of the bonds, so a formally empty shell has one too.", "Energies are from the Fermi level, and states are counted down to −12 eV, or −17 for Se 4p and S 3p. A shell may have gaps between its marks, so its centre is a mean and needn't be a level. Weight in a distant band can pull a mark far out, and the centre too.", "Densities of states are of both spins, and are converged to about 5%, except beside narrow peaks and in dips. Those at the Fermi level are averaged over about 0.1 eV, so beside a steep edge they take in its tail.", "The rest of the states lies in shells that aren't named, such as most elements' outer s, or in no orbital, as between the atoms. Most metals' empty p shells aren't projected on, so their neighbours' counts and shares take in part of that weight.", "These states are calculated without spin–orbit coupling, which would split Se 4p.", "The remaining notes are on the crystal's structure and ground state.", "Without a U, r²SCAN can turn an insulating sulfide or selenide with moments into a metal, as r²SCAN did GaV₄S₈ in our tests, though most such metals had no gap in HSE06 either.", "r²SCAN can give a metal moments that are too large, or that the real one lacks, and can choose the wrong order."], "structure": {"cell": {"a": 11.989, "b": 5.371, "c": 5.378, "beta": 116.59}, "sites": [["Cu", "2a", 0, 0, 0], ["Cu", "4c", 0.25, 0.4761, 0.2721], ["Mn", "2b", 0, 0.455, 0.5], ["Se", "4c", 0.1256, 0.727, 0.8768], ["S", "4c", 0.1262, 0.2247, 0.3748]], "relaxed_in": "r²SCAN", "starting_structure": "a calculated one from the Open Quantum Materials Database"}, "values": {"filled_shells": {"Cu 3d": {"electrons_per_atom": 9.6, "centre_eV": -2.42, "lower_mark_eV": -4.0, "upper_mark_eV": -0.9}, "Mn 3d": {"electrons_per_atom": 5.4, "centre_eV": -2.83, "lower_mark_eV": -4.5, "upper_mark_eV": -0.8}, "Se 4p": {"electrons_per_atom": 4.8, "centre_eV": -3.06, "lower_mark_eV": -5.0, "upper_mark_eV": -0.5}, "S 3p": {"electrons_per_atom": 4.9, "centre_eV": -3.65, "lower_mark_eV": -5.2, "upper_mark_eV": -0.6}}, "states_at_the_fermi_level_per_eV_per_atom": 0.53, "mean_states_per_eV_per_atom_in_ranges_from_the_fermi_level": {"−1.5 to 0 eV": 1.0, "−0.3 to 0 eV": 0.95, "0 to 0.3 eV": 0.42, "0 to 1.5 eV": 0.25}, "shares_at_the_fermi_level_percent": {"Cu 3d": 33, "Se 4p": 30, "S 3p": 23, "Mn 3d": 10, "the rest": 5}, "states_at_the_fermi_level_per_eV_per_atom_of_its_element": {"Cu 3d": 0.46, "Mn 3d": 0.4, "Se 4p": 0.63, "S 3p": 0.49}}, "ground_state": {"method": "r²SCAN", "program": "our DFT code", "energy_above_hull_meV_per_atom": 40, "magnetic_order": "ferrimagnetic"}, "notes_on_the_results": {"notes": ["Within 1.5 eV of the Fermi level the density of states, per eV and atom and averaged over about 0.1 eV, is highest (1.23) at −1.40 eV. It stays above half of that from −2.78 to −0.03 eV, which reaches beyond those 1.5 eV. Within 1.5 eV of the Fermi level it is lowest (0.044) at the upper end of that range."]}, "run_times": {"this_property": ["Our DFT code, r²SCAN single point with density of states (8 atoms, 8×8×8 k-mesh, 14×14×14 k-mesh for the density of states, spin-polarised): 2.5 min on 16 vCPUs (AMD EPYC)."]}}